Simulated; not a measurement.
{"formula": "MgSiAs2", "space_group": "I-42d", "property": "surface energy and band edges", "of": {"face": "(1 0 1)", "termination": "half a plane of As, with Mg at 0.65 Å beneath it as cut"}, "method": {"name": "r²SCAN on a slab, with HSE06 for the band edges that are marked so", "program": "dft", "known_error": "In our tests on ten faces, ionisation energies were on average 0.4 eV off in HSE06 and 0.8 in r²SCAN, and up to 1.1 and 1.7 too low (MgO), and seven faces' affinities 0.3 and 0.4 eV off on average, and up to 0.9 and 1.2; the surface energy is untested."}, "notes": ["The band edges are the crystal's own, and leave out the face's states in the gap.", "The cut leaves half of one plane on each side, and a face that ends in a whole plane can have very different values.", "The cut breaks 8.3 Mg–As (2.62 Å) and 2.8 Si–As (2.36 Å) bonds per nm², for the two new faces together.", "The slab is bare and stoichiometric. A learned potential (PET-OMat) chose its cut and starting positions, from which r²SCAN relaxed it, with its middle held. A reconstruction may have been missed.", "The remaining notes are on the crystal's structure and ground state.", "The gap in r²SCAN is typically 20 to 30% too narrow, by our tests."], "caution": "Some of these results are doubtful; see the notes after them.", "values": {"surface_energy_J_per_m2": 0.93, "ionisation_energy_eV": 4.79, "electron_affinity_eV": 3.27, "ionisation_energy_hse06_eV": 4.97, "electron_affinity_hse06_eV": 3.16, "gap_at_face_eV": 0.87, "filled_surface_states_above_valence_top_eV": 0.29, "empty_surface_states_below_conduction_bottom_eV": 0.36, "tensile_surface_stress_averaged_over_directions_N_per_m": 2.3, "outer_atoms_move_out_from_slab_middle_A": {"As": -0.34}}, "structure": {"cell": {"a": 5.917, "c": 10.686}, "sites": [["Mg", "4a", 0, 0, 0], ["Si", "4b", 0, 0, 0.5], ["As", "8d", 0.2865, 0.25, 0.125]], "relaxed_in": "r²SCAN", "starting_structure": "a calculated one from the Materials Project", "slab": {"atoms": 64, "thickness_A": 20.7, "surface_cell": {"a": 5.92, "b": 12.21, "gamma": 90.0}}}, "ground_state": {"method": "r²SCAN", "program": "dft", "energy_above_hull_meV_per_atom": 0, "magnetic_order": "none"}, "notes_on_the_results": {"notes": ["Relaxing forms new As–As bonds of 2.63 Å.", "It moves Mg atoms by up to 1.2 Å, so the values are of a face that has rearranged, and may no longer end as it was cut.", "Another cut of this face gives 0.9 J/m², as the mean of its two sides.", "Another cut of this face, which the learned potential puts about as low or lower, wasn't calculated to the end or failed a check."]}, "run_times": {"this_property": ["The learned potential PET-OMat, first guess at the structure, which DFT may not use (8 atoms): 8 s on 4 vCPUs (Intel Xeon).", "The learned potential PET-OMat, screening and relaxations of candidate slabs, 3 runs (at most 128 atoms): from 50 s (1 face) to 6.0 min (13 faces) on 16 vCPUs, summing to 7.7 min.", "r²SCAN relaxation in a fixed cell, 8 runs (cell with vacuum): from 35 s (24 atoms, 9 k-points, 3 steps) to 12 min (64 atoms, 12 k-points, 6 steps) on 16 vCPUs (AMD EPYC), summing to 34 min.", "r²SCAN single point, 9 runs: from 11 s (8 atoms, 54 k-points) to 4.0 min (8 atoms, 1,040 k-points) on 4 vCPUs, summing to 10 min.", "r²SCAN single point, 19 runs: from 12 s (16 atoms, 105 k-points) to 8.3 min (64 atoms, 48 k-points, cell with vacuum) on 16 vCPUs, summing to 30 min.", "r²SCAN single point with band energies, 4 runs (cell with vacuum): from 3.1 min (40 atoms, 9 k-points, bands at 20 k-points) to 5.2 min (64 atoms, 15 k-points, bands at 18 k-points) on 16 vCPUs, summing to 18 min.", "r²SCAN single point with band energies (8 atoms, 75 k-points, bands at 1 k-point): 10 s on 4 vCPUs (Intel Xeon).", "HSE06 single point with band energies (8 atoms, 75 k-points, bands at 3 k-points): 28 s on 16 vCPUs (AMD EPYC).", "HSE06 single point, 4 runs (cell with vacuum): from 1.8 min (24 atoms, 4 k-points) to 1.8 h (48 atoms, 6 k-points) on 16 vCPUs (AMD EPYC), summing to 2.5 h.", "Together these used 65 vCPU-hours.", "These runs were for 6 cuts of its faces together."]}}